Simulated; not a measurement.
{"formula": "Ni3SnSe4", "space_group": "C2", "property": "magnetic ground state among collinear orders", "method": {"name": "r²SCAN", "program": "dft", "known_error": "On metals of V to Ni other than oxides and halides in our tests, it told rightly whether a magnet has a net moment or is an antiferromagnet in 82 of 96, made strong magnets' net moments 14% too large on average, and gave moments to 13 of 22 that have no magnetic order. Its competing phases and elements may have used any of our builds. Put on one zero, their energies agreed within 0.13 meV per atom in nine of ten, but about one magnetic run in fifty ended in another state."}, "notes": ["The moments are spins alone, and a site's is that within a sphere whose radius is about 0.4 of its atom's shortest bond.", "A label such as Ni1 counts that element's sites, in the structure's order.", "The values with spin–orbit coupling rest on a further run, with no atom moved and the spins started along c. All the others leave it out.", "Plain r²SCAN's moments in the antiferromagnetic metals that we tested were about right where the measured ones are large, but 1 to 2 μB too high where those are about 2 μB or less. Plain r²SCAN also gives moments, small or large, to many metals that have no magnetic order.", "Without a U, r²SCAN can turn an insulating sulfide or selenide with moments into a metal, as r²SCAN did GaV₄S₈ in our tests, though most such metals had no gap in HSE06 either."], "caution": "Some of these results are doubtful; see the notes after them.", "structure": {"cell": {"a": 12.279, "b": 5.617, "c": 5.522, "beta": 116.38}, "sites": [["Ni", "2a", 0, 0, 0], ["Ni", "4c", 0.2395, 0.0082, 0.7415], ["Sn", "2b", 0, 0.4994, 0.5], ["Se", "4c", 0.1356, 0.7685, 0.9144], ["Se", "4c", 0.1369, 0.2365, 0.3507]], "relaxed_in": "r²SCAN", "starting_structure": "a calculated one from the Open Quantum Materials Database"}, "values": {"magnetic_order": "antiferromagnetic", "kind_of_order_is_decided_in_this_method": true, "net_moment_μB_per_formula_unit": 0.0, "site_moments_μB": {"Ni1": [0.72, -0.72], "Ni2": [0.83, -0.83], "Se1": [0.07, -0.07], "Se2": [0.04, -0.04]}, "with_spin_orbit": {"sizes_of_spin_moments_μB": {"Ni": {"from": 0.72, "to": 0.83}}}, "without_it_on_the_same_k_points": {"sizes_of_spin_moments_μB": {"Ni": {"from": 0.73, "to": 0.84}}}, "list_of_orders": [{"order": "the ground state's order (spins opposed in 1/4 of the Ni–Ni pairs at 3.88 Å, half at 3.92 Å and half at 6.71 Å)", "energy_meV_per_magnetic_atom": -0.3}, {"order": "spins opposed in half of the Ni–Ni pairs at 3.88 Å, none at 3.92 Å and all at 6.71 Å (0.3 μB on Ni)", "energy_meV_per_magnetic_atom": -0.2}, {"order": "spins opposed in half of the Ni–Ni pairs at 3.92 Å and half at 6.71 Å (0.5 μB on only 2/3 of the Ni)", "energy_meV_per_magnetic_atom": -0.1}, {"order": "spins opposed in half of the Ni–Ni pairs at 3.88 Å, all at 3.92 Å and none at 6.71 Å (0.2 μB on Ni)", "energy_meV_per_magnetic_atom": 0.0}, {"order": "spins opposed in all of the Ni–Ni pairs at 3.88 Å, none at 3.92 Å and none at 6.71 Å (0.2 μB on Ni)", "energy_meV_per_magnetic_atom": 0}]}, "ground_state": {"method": "r²SCAN", "program": "dft", "energy_above_hull_meV_per_atom": 112}, "notes_on_the_results": {"notes": ["By their coarse meshes of k-points, the list's energies can be several meV off.", "The crystal's relaxation began in space group I-42m with 8 atoms in the primitive cell, and didn't keep that symmetry.", "Spins are parallel out to 3.80 Å, and opposed in all of the Ni1–Ni2 pairs at 3.84 Å and in none of the Ni2–Ni2 pairs at 3.93 Å. The spins form (001) layers 1.3 to 2.4 Å apart, three up and three down. In the usual tetragonal axes of the undistorted crystal, they are (101) layers. DFT often gives a metal weak moments that the real one lacks, so this one's may not be real.", "This is the lowest state found from 11 collinear starts. The list's distances and energies, per Ni, are from rougher runs with fewer k-points, on the structure relaxed from parallel spins. With the two compared states relaxed and with the full k-points, this state lies 6.0 meV per Ni below parallel spins. The list leaves out further states, from +0.2 up."]}}